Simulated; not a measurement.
{"material": "amorphous SiO₂/largely crystalline HfO₂ with an oxide layer of Gd", "family": "dipole layers between amorphous silica and largely crystalline hafnia", "design": {"dopant": "Gd", "codopant": null, "share": 50}, "added_cations_1e14_per_cm2": {"Gd": 7.26}, "method": "Learned potentials made this structure. NEP89 quenched the two films, and PET-MAD relaxed them, and then, with every mass set to 25 u, melted the middle of the stack at 5000 K, held it at 3200 K for 4.5 ps, cooled it to 1400 K in 9 ps and then to 100 K, and relaxed it. r²SCAN in VASP at 420 eV (PAW, Γ point, dipole correction) then relaxed it for up to 12 steps, towards 0.12 eV/Å. Atoms tagged 0 stayed where the potentials put them, and those tagged 2 moved as one body. A threshold shift is the vacuum step of a blank, which is the same stack with a layer of HfO₂, less this stack's. The learned potential is poor for open 4f shells, so it melted Y in place of Gd, and only the DFT relaxation tells the two apart. There Gd is trivalent, with its 4f electrons held in the core, so their levels are left out of the gap. Our DFT code has no PAW file of Eu, Gd or Yb with 4f in the core, so VASP calculated these cells. The undoped ones are our DFT code's.", "check_against_measurements": "This method missed its check: for six elements, differences between mean shifts were 0.32 V off, where 0.25 was allowed and predicting no change gives 0.44. That supports a large change's direction, and not its size. The other quantities are unchecked. Measured with Gd alone, in other stacks: about −0.35 V from a cap of unknown dose, though +0.11 V without the gate's silicon overlayer (Caraveo-Frescas et al., Applied Physics Letters, 2012).", "limits": "There is no silicon channel, gate metal or fixed charge, and the layer was put at the interface by hand. The potentials have no explicit long-range electrostatics. PET-MAD's energies favour large dipoles more than r²SCAN's do, so it probably exaggerates differences between layers. The slab's free faces can set its gap. The melt's height is fixed by an assumed volume for each oxide, which the added thickness mostly repeats.", "note": "This is one small glass. Its step scatters from glass to glass by 0.6 to 1.2 V, depending on the layer, so only the mean of many is a prediction. A state's shares are of its weight inside VASP's PAW spheres, and another division would give other shares.", "zero_of_the_shifts": "The blank only adds HfO₂ to HfO₂, which should shift nothing, yet its vacuum step lies 0.26 ± 0.05 V from that of the stack with no layer, for an unknown cause. So the zero of these shifts is unsure by about that much, and those from the blank were mostly more negative than the measured ones.", "threshold_shift_of_all_cells_V": {"mean": -0.396, "standard_error": 0.07, "cells": 127, "mean_from_the_stack_with_no_layer": -0.132}, "r2SCAN": {"vacuum_step_hafnia_less_silica_eV": -0.411, "slab_gap_eV": 3.925, "highest_filled_state_shares": {"Si": 0.0, "O": 0.96, "Hf": 0.04, "Gd": 0.0}, "lowest_empty_state_shares": {"Si": 0.0, "O": 0.14, "Hf": 0.69, "Gd": 0.17}, "threshold_shift_V": -0.982, "largest_force_left_eV_per_angstrom": 0.255, "dopants": {"Gd": {"effective_coordination_number": 5.14, "oxygen_bond_angstrom": 2.295, "share_of_its_oxygens_on_Si": 0.23, "share_of_its_oxygens_on_Hf": 0.73}}, "Si_O_Si_bridges": 45, "oxygens_on_one_Si": 6, "O_O_bonds": 0}, "structure_from_the_learned_potentials": {"cell_angstrom": [10.5, 10.5, 29.0], "elements": "Si O O O O O O O O O Si Si O Si O O O O O Si O O Si Si Si O O Si O O O O O Si Si Si Si O O O Si O Si O O Si O Si O O O O O O O Si Si O O Si O Si Si O O Si O O O O O Si Hf Hf O Hf Hf O O O Hf O Hf O O O O O O O O O O O Hf Hf O O O O O O O O O O O Hf O O O Hf O Hf Hf O Hf O O Hf O Hf Hf O O Hf O O Hf O O Hf Hf O Hf O O O Hf O Hf O O Hf Gd Gd O O O O O O Gd Gd O O O Gd O Gd O O Gd Gd", "tags": "01001000000011111010000110011010001111010101011010101011001001100001111011121212221222222221112211222112122112121211121212221112211121211112122111111111111111111111", "positions_angstrom": [[1.001, 0.464, 6.128], [0.698, 9.173, 9.766], [0.733, 9.462, 5.501], [10.414, 1.648, 5.786], [2.782, 7.495, 9.937], [9.079, 9.995, 8.465], [3.467, 5.588, 7.34], [7.79, 6.24, 5.14], [2.524, 7.428, 5.515], [0.857, 7.606, 7.453], [3.625, 1.691, 6.591], [9.263, 5.832, 5.722], [1.004, 0.263, 12.152], [4.28, 7.97, 10.346], [6.669, 2.195, 12.266], [6.063, 5.275, 11.592], [8.222, 6.812, 11.36], [1.061, 4.887, 7.689], [1.457, 2.824, 11.497], [0.24, 6.236, 8.082], [2.949, 3.075, 7.078], [9.174, 3.035, 7.819], [0.988, 7.881, 5.85], [7.546, 5.365, 11.064], [2.775, 3.79, 11.205], [4.939, 6.402, 5.192], [7.831, 2.153, 5.762], [0.409, 1.596, 11.446], [0.346, 6.554, 9.693], [4.55, 7.909, 7.272], [4.976, 1.474, 10.246], [6.599, 3.22, 7.819], [0.977, 0.293, 7.734], [2.572, 4.368, 7.952], [8.088, 2.597, 11.611], [0.062, 10.406, 8.975], [1.248, 7.772, 10.348], [7.428, 9.131, 10.367], [10.41, 6.859, 5.13], [4.43, 7.723, 11.958], [3.802, 6.824, 6.307], [7.958, 2.344, 10.031], [9.294, 2.764, 6.196], [7.858, 4.845, 9.543], [5.089, 1.95, 5.924], [7.921, 8.375, 11.713], [2.832, 4.028, 9.557], [7.906, 3.385, 8.796], [9.463, 1.941, 12.177], [3.947, 0.714, 7.825], [4.794, 0.537, 12.838], [9.305, 6.053, 7.347], [0.047, 1.208, 9.926], [6.349, 5.993, 7.302], [2.803, 5.151, 12.04], [5.111, 1.753, 11.838], [7.565, 9.588, 8.796], [6.233, 4.165, 5.365], [1.133, 8.059, 11.966], [6.339, 5.727, 5.695], [6.504, 0.295, 8.57], [4.938, 0.364, 9.076], [0.339, 9.34, 12.612], [2.498, 0.951, 5.68], [7.126, 8.416, 7.776], [6.422, 2.822, 6.232], [9.533, 4.225, 5.47], [8.376, 4.201, 11.989], [5.467, 7.16, 9.559], [4.09, 3.04, 11.96], [4.448, 9.514, 9.848], [5.906, 7.376, 8.007], [10.005, 9.318, 18.323], [6.89, 8.882, 18.408], [0.21, 9.489, 14.203], [8.739, 7.064, 23.441], [5.097, 5.841, 19.689], [1.735, 8.319, 21.857], [3.597, 9.655, 20.297], [1.738, 0.344, 22.052], [3.488, 9.731, 22.341], [5.238, 8.319, 21.859], [6.39, 6.05, 16.417], [10.491, 5.915, 23.865], [3.488, 3.108, 23.812], [8.738, 5.592, 22.055], [10.488, 8.354, 23.814], [5.236, 3.068, 21.856], [6.984, 3.107, 23.811], [6.987, 8.357, 23.816], [3.489, 0.668, 23.865], [7.023, 2.461, 16.797], [3.155, 1.552, 19.431], [10.432, 5.604, 17.723], [3.488, 4.48, 22.341], [10.488, 9.729, 22.343], [4.834, 6.843, 15.136], [7.872, 5.249, 17.696], [10.488, 3.106, 23.81], [6.987, 0.667, 23.87], [1.738, 3.069, 21.856], [8.301, 10.239, 17.934], [5.658, 2.337, 19.166], [3.489, 5.917, 23.868], [5.251, 4.717, 17.946], [8.737, 8.319, 21.859], [5.24, 0.343, 22.051], [8.874, 1.502, 16.642], [3.558, 4.561, 20.053], [5.237, 5.594, 22.052], [3.239, 6.97, 19.503], [6.987, 9.73, 22.345], [7.194, 7.898, 16.355], [1.739, 7.064, 23.439], [4.981, 0.544, 19.786], [9.589, 2.737, 15.346], [9.184, 5.938, 19.212], [8.737, 0.343, 22.056], [6.64, 9.82, 20.172], [5.238, 1.815, 23.439], [6.99, 4.952, 20.117], [8.738, 1.815, 23.441], [5.237, 7.065, 23.441], [6.986, 5.918, 23.865], [5.581, 7.248, 18.276], [3.774, 3.072, 18.303], [5.323, 10.19, 17.942], [10.488, 0.667, 23.866], [1.739, 1.816, 23.439], [0.033, 4.556, 20.156], [9.945, 6.134, 14.686], [2.016, 8.571, 19.801], [6.986, 4.48, 22.34], [0.158, 0.52, 17.219], [10.489, 4.48, 22.34], [8.549, 7.84, 18.981], [7.732, 0.238, 15.385], [3.939, 2.234, 16.572], [7.239, 3.433, 18.522], [1.741, 5.594, 22.049], [0.663, 6.676, 16.106], [3.484, 8.358, 23.811], [8.737, 3.069, 21.857], [1.716, 5.494, 19.035], [8.56, 8.836, 14.889], [0.733, 2.234, 19.629], [3.985, 9.801, 15.478], [9.037, 2.529, 18.567], [9.28, 9.138, 12.174], [6.842, 5.046, 14.806], [1.786, 3.538, 18.357], [1.959, 9.051, 17.849], [3.678, 7.799, 16.858], [1.647, 9.982, 15.836], [10.128, 8.337, 16.547], [0.352, 9.971, 20.043], [7.022, 8.517, 13.068], [4.898, 9.043, 13.628], [2.376, 6.012, 17.19], [4.638, 5.641, 13.059], [2.079, 7.878, 15.352], [0.502, 7.182, 19.534], [5.501, 0.924, 16.107], [8.826, 4.389, 14.326]]}, "structure_after_r2SCAN": {"cell_angstrom": [10.5, 10.5, 29.0], "elements": "Si O O O O O O O O O Si Si O Si O O O O O Si O O Si Si Si O O Si O O O O O Si Si Si Si O O O Si O Si O O Si O Si O O O O O O O Si Si O O Si O Si Si O O Si O O O O O Si Hf Hf O Hf Hf O O O Hf O Hf O O O O O O O O O O O Hf Hf O O O O O O O O O O O Hf O O O Hf O Hf Hf O Hf O O Hf O Hf Hf O O Hf O O Hf O O Hf Hf O Hf O O O Hf O Hf O O Hf Gd Gd O O O O O O Gd Gd O O O Gd O Gd O O Gd Gd", "tags": "01001000000011111010000110011010001111010101011010101011001001100001111011121212221222222221112211222112122112121211121212221112211121211112122111111111111111111111", "positions_angstrom": [[1.001, 0.464, 6.128], [0.68, 9.168, 9.747], [0.733, 9.462, 5.501], [10.414, 1.648, 5.786], [2.743, 7.491, 9.854], [9.079, 9.995, 8.465], [3.467, 5.588, 7.34], [7.79, 6.24, 5.14], [2.524, 7.428, 5.515], [0.857, 7.606, 7.453], [3.625, 1.691, 6.591], [9.263, 5.832, 5.722], [1.054, 0.263, 12.006], [4.236, 7.962, 10.278], [6.666, 2.258, 12.253], [6.037, 5.28, 11.472], [8.221, 6.807, 11.267], [1.061, 4.887, 7.689], [1.462, 2.822, 11.433], [0.24, 6.236, 8.082], [2.949, 3.075, 7.078], [9.174, 3.035, 7.819], [0.988, 7.881, 5.85], [7.538, 5.362, 11.012], [2.739, 3.822, 11.167], [4.939, 6.402, 5.192], [7.831, 2.153, 5.762], [0.406, 1.615, 11.384], [0.31, 6.551, 9.688], [4.55, 7.909, 7.272], [4.95, 1.439, 10.286], [6.599, 3.22, 7.819], [0.977, 0.293, 7.734], [2.572, 4.368, 7.952], [8.106, 2.627, 11.624], [0.055, 10.408, 8.965], [1.225, 7.762, 10.33], [7.362, 9.131, 10.329], [10.41, 6.859, 5.13], [4.359, 7.716, 11.873], [3.802, 6.824, 6.307], [7.945, 2.364, 10.042], [9.294, 2.764, 6.196], [7.9, 4.851, 9.504], [5.089, 1.95, 5.924], [7.899, 8.35, 11.624], [2.851, 4.024, 9.529], [7.906, 3.385, 8.796], [9.472, 1.924, 12.134], [3.947, 0.714, 7.825], [4.804, 0.734, 12.973], [9.305, 6.053, 7.347], [0.015, 1.235, 9.871], [6.349, 5.993, 7.302], [2.687, 5.188, 11.97], [5.109, 1.841, 11.847], [7.565, 9.588, 8.796], [6.233, 4.165, 5.365], [1.112, 8.075, 11.942], [6.339, 5.727, 5.695], [6.504, 0.295, 8.57], [4.938, 0.364, 9.077], [0.305, 9.391, 12.501], [2.498, 0.951, 5.68], [7.126, 8.416, 7.776], [6.422, 2.822, 6.232], [9.533, 4.225, 5.47], [8.356, 4.234, 11.992], [5.442, 7.149, 9.537], [4.088, 3.128, 11.923], [4.423, 9.508, 9.808], [5.906, 7.376, 8.007], [9.844, 9.476, 17.954], [6.706, 9.164, 17.972], [0.05, 9.758, 14.034], [8.54, 7.348, 22.945], [4.895, 6.093, 19.286], [1.537, 8.603, 21.361], [3.396, 9.931, 19.798], [1.54, 0.628, 21.556], [3.289, 10.015, 21.845], [5.039, 8.603, 21.363], [6.119, 6.325, 16.116], [10.292, 6.199, 23.369], [3.289, 3.392, 23.316], [8.54, 5.876, 21.559], [10.29, 8.638, 23.318], [5.038, 3.352, 21.36], [6.785, 3.391, 23.315], [6.789, 8.641, 23.32], [3.291, 0.952, 23.369], [6.915, 2.795, 16.294], [2.971, 1.786, 18.863], [10.253, 5.832, 17.234], [3.29, 4.763, 21.845], [10.29, 10.013, 21.847], [4.622, 7.114, 14.872], [7.717, 5.459, 17.156], [10.29, 3.39, 23.314], [6.788, 0.951, 23.374], [1.54, 3.353, 21.36], [8.171, 10.4, 17.413], [5.445, 2.606, 18.648], [3.29, 6.201, 23.372], [5.047, 5.009, 17.505], [8.539, 8.603, 21.363], [5.041, 0.627, 21.555], [8.701, 1.709, 16.307], [3.35, 4.826, 19.578], [5.038, 5.877, 21.556], [3.037, 7.227, 19.013], [6.789, 10.014, 21.849], [6.896, 8.186, 15.976], [1.541, 7.348, 22.943], [4.794, 0.806, 19.284], [9.582, 2.904, 15.082], [9.002, 6.185, 18.715], [8.538, 0.627, 21.56], [6.471, 10.134, 19.705], [5.04, 2.098, 22.943], [6.804, 5.214, 19.613], [8.539, 2.099, 22.945], [5.039, 7.348, 22.945], [6.788, 6.202, 23.369], [5.43, 7.507, 17.949], [3.58, 3.351, 17.803], [5.202, 10.492, 17.481], [10.29, 0.951, 23.37], [1.541, 2.1, 22.943], [-0.172, 4.881, 19.672], [9.753, 6.407, 14.308], [1.825, 8.797, 19.382], [6.788, 4.764, 21.844], [0.013, 0.837, 17.032], [10.29, 4.764, 21.844], [8.326, 8.065, 18.551], [7.587, 0.554, 14.967], [3.756, 2.581, 16.044], [7.03, 3.683, 18.067], [1.542, 5.878, 21.553], [0.555, 6.94, 15.656], [3.286, 8.642, 23.315], [8.539, 3.352, 21.361], [1.498, 5.709, 18.569], [8.414, 9.096, 14.624], [0.573, 2.306, 19.078], [3.8, 10.034, 15.256], [8.778, 2.751, 18.184], [9.255, 9.146, 12.035], [6.462, 5.25, 14.508], [1.601, 3.788, 17.885], [1.7, 9.338, 17.468], [3.468, 8.108, 16.616], [1.56, 10.411, 15.521], [9.947, 8.486, 16.228], [0.156, 10.196, 19.652], [6.952, 8.519, 12.922], [4.812, 9.027, 13.558], [2.203, 6.234, 16.744], [4.59, 5.627, 12.996], [1.926, 8.217, 14.988], [0.286, 7.469, 19.005], [5.337, 1.236, 15.485], [8.575, 4.615, 14.381]]}, "run_times": ["melt and quench of 2 cells with the learned potential PET-MAD, 64 runs (164 atoms): 2,354 to 4,982 s each on 4 vCPUs (AMD EPYC, Intel Xeon).", "r²SCAN relaxation in VASP, 128 runs (164 atoms): 1,077 to 14,718 s each on 16 vCPUs (AMD EPYC, Intel Xeon).", "HSE06 single point in VASP, 4 runs (164 atoms): 1,086 to 1,858 s each on 16 vCPUs (AMD EPYC)."]}